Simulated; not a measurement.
{"formula": "MnSc2ZrS6", "space_group": "R3", "property": "magnetic ground state among collinear orders", "method": {"name": "r²SCAN", "program": "dft", "known_error": "On insulators without a U in our tests, it told rightly whether a magnet has a net moment or is an antiferromagnet in 124 of 135, missed measured ordered moments by 0.4 μB on average, and gave an order to 9 of 22 that really have none. Its competing phases and elements may have used any of our builds. Put on one zero, their energies agreed within 0.13 meV per atom in nine of ten, but about one magnetic run in fifty ended in another state."}, "notes": ["The moments are spins alone, and a site's is that within a sphere whose radius is about 0.4 of its atom's shortest bond."], "caution": "Some of these results are doubtful; see the notes after them.", "values": {"magnetic_order": "antiferromagnetic", "kind_of_order_is_decided_in_this_method": true, "net_moment_μB_per_formula_unit": 0.0, "site_moments_μB": {"Mn": [4.29, -4.29]}, "list_of_orders": [{"order": "the ground state's order (spins opposed in 2/3 of the Mn–Mn pairs at 6.43 Å and 1/3 at 6.94 Å)", "energy_meV_per_magnetic_atom": -5.3}, {"order": "spins opposed in none of the Mn–Mn pairs at 6.43 Å and all at 6.94 Å", "energy_meV_per_magnetic_atom": -5.3}, {"order": "spins opposed in 2/3 of the Mn–Mn pairs at 6.43 Å and 2/3 at 6.94 Å", "energy_meV_per_magnetic_atom": -1.2}, {"order": "parallel spins", "energy_meV_per_magnetic_atom": 0}]}, "structure": {"cell": {"a": 6.429, "c": 17.606}, "sites": [["Mn", "3a", 0, 0, 0], ["Sc", "3a", 0, 0, 0.1949], ["Sc", "3a", 0, 0, 0.6965], ["Zr", "3a", 0, 0, 0.5048], ["S", "9b", -0.0028, 0.3084, 0.6009], ["S", "9b", 0.006, 0.6918, 0.1]], "relaxed_in": "r²SCAN", "starting_structure": "a calculated one from the Alexandria database"}, "ground_state": {"method": "r²SCAN", "program": "dft", "energy_above_hull_meV_per_atom": 56}, "notes_on_the_results": {"notes": ["By their coarse meshes of k-points, the list's energies can be several meV off.", "Spins are opposed in 2/3 of the Mn–Mn pairs at 6.43 Å and in 1/3 at 6.94 Å. The spins form alternating (101) layers, 5.3 Å apart. With its spins parallel, the net moment is 5.00 μB per formula unit, which counts the spin outside the spheres too.", "This is the lowest state found from four collinear starts. The list's distances and energies, per Mn, are from rougher runs with fewer k-points, on the structure relaxed from parallel spins. With the full k-points, and relaxed only where that promised a gain, this state lies 5.3 meV per Mn below parallel spins. Relaxing this order promised next to no gain, so its structure is the one to which the parallel start relaxed.", "Without a U, the gap in r²SCAN of a compound with moments on an open d shell can be several times too narrow."]}}